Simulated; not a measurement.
{"formula": "Rb3Mg2Cl7", "space_group": "I4/mmm", "property": "relaxed structure and formation energy", "method": {"name": "r²SCAN+rVV10", "program": "dft"}, "notes": ["A learned potential took the relaxation's first steps, and DFT finished it. No distortion of lower symmetry was looked for, except any that an order of spins or orbitals brings, so the crystal may be unstable against one.", "The hull is built from a list of measured and predicted phases of these elements, in the same method. Most of those were relaxed by a learned potential and then loosely by DFT, which in a few left the potential's cell as it was.", "A label such as Rb1 counts that element's sites, in the structure's order.", "The formation energy is relative to bcc Rb, hcp Mg and Cl₂ molecules.", "Our list of phases has no other structure of this formula, so none was compared.", "The gap of a halide in r²SCAN+rVV10 is typically 25 to 35% too narrow, by our tests."], "structure": {"cell": {"a": 4.964, "c": 25.958}, "sites": [["Rb", "2a", 0, 0, 0], ["Rb", "4e", 0, 0, 0.1826], ["Mg", "4e", 0, 0, 0.4026], ["Cl", "2b", 0, 0, 0.5], ["Cl", "4e", 0, 0, 0.3074], ["Cl", "8g", 0, 0.5, 0.0945]], "relaxed_in": "r²SCAN+rVV10", "before_relaxation": {"source": "a calculated one, made by putting other elements into a structure from the Materials Project or the Crystallography Open Database and relaxing it with the learned potential PET-OMat", "space_group": "I4/mmm", "cell": {"a": 5.072, "c": 26.382}, "sites": [["Rb", "2a", 0, 0, 0], ["Rb", "4e", 0, 0, 0.1826], ["Mg", "4e", 0, 0, 0.4029], ["Cl", "2b", 0, 0, 0.5], ["Cl", "4e", 0, 0, 0.3085], ["Cl", "8g", 0, 0.5, 0.0946]]}}, "values": {"formation_energy_eV_per_atom": -2.31, "energy_above_hull_meV_per_atom": 0, "cohesive_energy_eV_per_atom": 3.59, "band_gap_eV": 5.52, "gap_is_direct": false, "least_direct_gap_eV": 5.84, "density_g_per_cm3": 2.87, "volume_Å3_per_atom": 26.65, "magnetic_order": "none", "dimensions_of_bonding": 3, "is_polar": false, "nearest_neighbours_Å": {"Mg–Cl": 2.47, "Rb–Cl": 3.24}, "neighbours": {"Rb1": "12 Cl (8 at 3.49 and 4 at 3.51 Å) [RbCl₁₂ cuboctahedron]", "Rb2": "9 Cl (1 at 3.24, 4 at 3.37 and 4 at 3.52 Å)", "Mg": "6 Cl (1 at 2.47, 4 at 2.48 and 1 at 2.53 Å) [MgCl₆ octahedron]", "Cl1": "2 Mg at 2.53 Å (180° apart) and 4 Rb at 3.51 Å", "Cl2": "1 Mg at 2.47 Å and 5 Rb (1 at 3.24 and 4 at 3.52 Å)", "Cl3": "2 Mg at 2.48 Å (176° apart) and 4 Rb (2 at 3.37 and 2 at 3.49 Å)"}, "lowest_mixture_of_other_formulas": [{"formula": "Rb4Mg3Cl10", "space_group": "I4/mmm", "share_of_atoms": 0.708, "formation_energy_eV_per_atom": -2.309, "structure_is_from": "Alexandria"}, {"formula": "Rb2MgCl4", "space_group": "I4/mmm", "share_of_atoms": 0.292, "formation_energy_eV_per_atom": -2.31, "structure_is_from": "the Materials Project"}], "energy_above_that_mixture_meV_per_atom": -1}, "notes_on_the_results": {"notes": ["Through its 6 Cl, Mg shares corners with 5 Mg (Mg–Cl–Mg 176 to 180°). That count leaves out Rb.", "The relaxed crystal is itself among the listed phases, one from Alexandria.", "No moments survive from a start with parallel spins.", "The band gap is indirect, from the zone-boundary point k = (0.5, 0.5, 0) to Γ. The least direct gap lies at Γ. Here k is in the reciprocal axes of the conventional cell."], "on_the_method": {"known_error": "On compounds with a large volume per atom in our tests, it missed measured formation enthalpies by 0.06 eV per atom and volumes by 1.7% on average. Its competing phases and elements may have used any of our builds. Put on one zero, their energies agreed within 0.13 meV per atom in nine of ten, but about one magnetic run in fifty ended in another state."}}, "run_times": {"relaxation_and_ground_state": ["The learned potential PET-MAD, first guess at the structure, which DFT may not use (12 atoms): 16 s on 4 vCPUs (AMD EPYC).", "r²SCAN+rVV10 single point, 2 runs (12 atoms): 6 s (49 k-points, spin-polarised) and 16 s (128 k-points) on 4 vCPUs (Intel Xeon 6975P-C).", "r²SCAN+rVV10 relaxation (12 atoms, 49 k-points, 5 steps): 14 s on 4 vCPUs (Intel Xeon 6975P-C).", "r²SCAN+rVV10 single point with band energies, 2 runs (12 atoms, 49 k-points): 21 s (bands at 14 k-points) and 25 s (bands at 49 k-points) on 4 vCPUs (Intel Xeon).", "Together these used 6.5 vCPU-minutes."]}}